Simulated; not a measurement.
{"formula": "ScZrFeCo", "space_group": "F-43m", "property": "relaxed structure and formation energy", "method": {"name": "r²SCAN", "program": "dft", "known_error": "On magnetic metals in our tests, it missed measured formation enthalpies by 0.08 eV per atom and volumes by 2% on average. Its competing phases and elements may have used any of our builds. Put on one zero, their energies agreed within 0.13 meV per atom in nine of ten, but about one magnetic run in fifty ended in another state."}, "notes": ["A learned potential took the relaxation's first steps, and DFT finished it. No distortion of lower symmetry was looked for, except any that an order of spins or orbitals brings, so the crystal may be unstable against one.", "The hull is built from a list of measured and predicted phases of these elements, in the same method. Most of those were relaxed by a learned potential and then loosely by DFT, which in a few left the potential's cell as it was.", "In our tests the cohesive energies of 22 transition metals missed by 0.4 eV per atom on average, and a compound carries its elements' errors in proportion.", "The states at the Fermi level are averaged over about 0.1 eV.", "Our list of phases has no other structure of this formula, so none was compared.", "r²SCAN puts the magnetic metals Cr, Fe and Co too low in energy beside many of their compounds, so one that has been made can seem unstable, most of all where that element is among its competing phases. In our tests, the formation energies of CoSb, Co₂P, Zr₂Co, HfCo₂, FeGe, FeSi and Cr₃Si lay about 0.1 to 0.2 eV per atom above measured ones, but those of Pt's alloys with Cr or Fe (CrPt₃, FePt, FePt₃ and Fe₃Pt) lay about as far below.", "r²SCAN can give a metal moments that are too large, or that the real one lacks, and can choose the wrong order."], "caution": "Some of these results are doubtful; see the notes after them.", "values": {"formation_energy_eV_per_atom": -0.154, "energy_above_hull_meV_per_atom": 99, "cohesive_energy_eV_per_atom": 4.93, "band_gap_eV": 0.0, "states_at_fermi_level_per_eV_per_atom": 0.33, "unenhanced_sommerfeld_coefficient_mJ_per_K2_per_mol_of_atoms": 0.78, "density_g_per_cm3": 6.58, "volume_Å3_per_atom": 15.83, "magnetic_order": "antiferromagnetic", "kind_of_order_is_decided_in_this_method": true, "net_moment_μB_per_formula_unit": 0.0, "dimensions_of_bonding": 3, "is_polar": false, "nearest_neighbours_Å": {"Sc–Co": 2.74, "Sc–Fe": 2.74, "Zr–Fe": 2.74}, "neighbours": {"Sc": "4 Fe at 2.74 Å, 4 Co at 2.74 Å and 6 Zr at 3.16 Å", "Zr": "4 Fe at 2.74 Å, 4 Co at 2.74 Å and 6 Sc at 3.16 Å", "Fe": "4 Zr at 2.74 Å, 4 Sc at 2.74 Å and 6 Co at 3.16 Å", "Co": "4 Sc at 2.74 Å, 4 Zr at 2.74 Å and 6 Fe at 3.16 Å"}, "lowest_mixture_of_other_formulas": [{"formula": "ScZrCo2", "space_group": "Fm-3m", "share_of_atoms": 0.5, "formation_energy_eV_per_atom": -0.344, "structure_is_from": "the Materials Project"}, {"formula": "ScZrFe4", "space_group": "F-43m", "share_of_atoms": 0.375, "formation_energy_eV_per_atom": -0.211, "structure_is_from": "the Materials Project"}, {"formula": "ScZr8", "space_group": "P6/mmm", "share_of_atoms": 0.07, "formation_energy_eV_per_atom": -0.02, "structure_is_by_analogy": true}, {"formula": "Sc", "share_of_atoms": 0.055}], "energy_above_that_mixture_meV_per_atom": 99}, "structure": {"cell": {"a": 6.327}, "sites": [["Sc", "4a", 0, 0, 0], ["Zr", "4b", 0.5, 0.5, 0.5], ["Fe", "4c", 0.25, 0.25, 0.25], ["Co", "4d", 0.75, 0.75, 0.75]], "relaxed_in": "r²SCAN", "before_relaxation": {"source": "a calculated one from the Alexandria database", "space_group": "F-43m", "cell": {"a": 6.293}, "sites": [["Sc", "4a", 0, 0, 0], ["Zr", "4b", 0.5, 0.5, 0.5], ["Fe", "4c", 0.25, 0.25, 0.25], ["Co", "4d", 0.75, 0.75, 0.75]]}}, "notes_on_the_results": {"notes": ["The formation energy is relative to hcp Sc (ferromagnetic in r²SCAN, unlike the real metal; the moments lower that metal by about 40 meV per Sc atom), ω-Zr (lower in r²SCAN than its usual form), ferromagnetic bcc Fe and ferromagnetic fcc Co (lower in r²SCAN than its usual form).", "In its magnetic order, a distortion strains the crystal by up to 1.3%, which is averaged out in the structure that is given."]}, "run_times": {"relaxation_and_ground_state": ["The learned potential PET-OMat, first guess at the structure, which DFT may not use (4 atoms): 9 s on 4 vCPUs (Intel Xeon).", "r²SCAN single point, 5 runs (spin-polarised): from 21 s (4 atoms, 5×5×5 k-mesh) to 1.8 min (8 atoms, 512 k-points, light settings) on 4 vCPUs (Intel Xeon), summing to 3.7 min.", "r²SCAN relaxation, 4 runs (4 atoms, spin-polarised): from 16 s (9×9×9 k-mesh, 5 steps) to 29 s (8×8×8 k-mesh, 7 steps) on 4 vCPUs (Intel Xeon), summing to 90 s.", "r²SCAN relaxation, 7 runs (spin-polarised): from 11 s (4 atoms, 15×15×15 k-mesh, 4 steps) to 19 s (8 atoms, 294 k-points, 5 steps) on 16 vCPUs, summing to 1.8 min.", "r²SCAN single point, 16 runs: from 8 s (4 atoms, 1,024 k-points, spin-polarised, light settings) to 85 s (8 atoms, 720 k-points, spin-polarised) on 4 vCPUs (Intel Xeon), summing to 11 min.", "r²SCAN single point, 2 runs (16 atoms, 256 k-points, spin-polarised, light settings): 26 to 54 s each on 16 vCPUs (AMD EPYC).", "r²SCAN single point with band energies (8 atoms, 720 k-points, bands at 186 k-points, spin-polarised): 19 s on 16 vCPUs (AMD EPYC).", "Together these used 2.0 vCPU-hours."]}}